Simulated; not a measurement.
{"formula": "LaGaO3", "space_group": "Pnma", "property": "the electronic and static permittivities, Born charges and optical vibrations at Γ", "method": {"name": "the dielectric response, starting from the crystal as relaxed in r²SCANh", "program": "our DFT code", "run_in": "r²SCANh", "by_quantity": ["birefringence: r²SCANh, of the electrons alone, at long wavelengths; in size", "refractive index: r²SCANh, of the electrons alone, at long wavelengths"], "in_general": "Perturbation theory gives the electronic permittivity and, except in most magnets, the Born charges. Where it can't take the ground state's functional, another stands in. Harmonic vibrations give the ions' part. Against measurements, r²SCAN's electronic permittivity was typically 5% off (HSE06's 2%), at worst 31% high or 66% low, and the top frequency 3%. Across 120 crystals, r²SCAN's static permittivity was typically 4% off below 20, and 21% above. Our DFT code gives the electrons' response and force constants. A repeat uses VASP. Our own scripts take slopes where runs give only forces or Berry phases, impose symmetry and sum rules, find the modes, and apply Gonze and Lee's formulas.", "caveats": ["Our DFT code calculated the response to a field and the vibrations at Γ by perturbation theory in r²SCANh, for the relaxed crystal. The force constants come from a coarser k-mesh than usual, and are corrected by the change that r²SCAN shows between the two. The field's k-mesh was a little too coarse. So the response is corrected by two thirds of the change that r²SCAN shows from that mesh to a converged one, since HSE06's electronic permittivity changed by about that share in our tests."]}, "structure": {"cell": {"a": 5.486, "b": 7.761, "c": 5.508}, "sites": [["La", "4c", 0.0198, 0.25, 0.4948], ["Ga", "4a", 0, 0, 0], ["O", "4c", -0.0083, 0.25, 0.9315], ["O", "8d", 0.2268, 0.5366, 0.7274]], "relaxed_in": "r²SCANh", "starting_structure": "a measured one from the Crystallography Open Database"}, "values": {"electronic_permittivity": 4.41, "static_permittivity": 26.1, "refractive_index": 2.1, "birefringence": 0.034, "lowest_optical_vibration_at_Γ_in_cm⁻¹": 66, "highest_vibration_at_Γ_without_the_longitudinal_shift_in_cm⁻¹": 725, "highest_vibration_at_Γ_with_the_longitudinal_shift_in_cm⁻¹": 725}, "notes_on_the_results": {"notes": ["Our DFT code calculated the response to a field and the vibrations at Γ by perturbation theory in r²SCANh, for the relaxed crystal. The force constants come from a coarser k-mesh than usual, and are corrected by the change that r²SCAN shows between the two. The field's k-mesh was a little too coarse. So the response is corrected by two thirds of the change that r²SCAN shows from that mesh to a converged one, since HSE06's electronic permittivity changed by about that share in our tests. Uncorrected, its mean is 4.40.", "Electronic permittivity ε∞, with the ions held: 4.38 along a, 4.36 along b and 4.50 along c, with a mean of 4.41. Well below the gap and above the vibrations, the mean gives a refractive index of 2.100, and the birefringence is 0.034.", "Born charges in e, as means over directions: La +4.27, Ga +3.34, O1 −2.54 (principal values −2.72, −2.66 and −2.23), O2 −2.53.", "Static permittivity, with the ions free and the cell held: 29.6 along a, 24.5 along b and 24.0 along c, with a mean of 26.1. Of the 21.6 that the ions add to the mean, 4.14 comes from the vibration at 151 cm⁻¹ (kinetic energy 46% La, 28% O and 26% Ga), 2.88 from that at 162 cm⁻¹ (44% La, 33% Ga and 23% O) and 2.55 from that at 171 cm⁻¹ (44% La, 35% Ga and 21% O). The lowest vibration that adds 0.1 or more is at 125 cm⁻¹ (76% La and 19% Ga), and adds 0.82. The polar vibrations' mean frequency, weighted by what each adds and taken over inverse squares, is 194 cm⁻¹.", "Optical vibrations at Γ, without the longitudinal shift, run from 66 to 725 cm⁻¹, and number 57. The lowest one's kinetic energy is 75% La and 25% O, and the highest one's 100% O. With the field that a long polar wave brings, the polar vibrations reach 671 cm⁻¹ at most, so the highest frequency is still the 725 of one that isn't polar."]}, "run_times": {"this_calculation": ["Our DFT code, r²SCANh DFPT Γ-point phonons with their ground state (20 atoms, 3×3×3 k-mesh): 15 min on 16 vCPUs (AMD EPYC).", "Our DFT code, r²SCAN DFPT Γ-point phonons with their ground state, 2 runs (20 atoms): 2.3 min (3×3×3 k-mesh) and 3.6 min (36 k-points) on 16 vCPUs (Intel Xeon).", "Our DFT code, r²SCANh single point (20 atoms, 18 k-points): 27 s on 16 vCPUs (AMD EPYC).", "Our DFT code, r²SCANh DFPT permittivity and Born charges with their ground state (20 atoms, 18 k-points): 2.9 min on 16 vCPUs (AMD EPYC).", "Our DFT code, r²SCAN DFPT permittivity and Born charges with their ground state, 2 runs (20 atoms): 60 s (18 k-points) and 3.1 min (36 k-points, 144-point k-mesh for the field's response in a reduced basis) on 16 vCPUs.", "Together these used 7.5 vCPU-hours."]}}